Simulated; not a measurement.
{"formula": "CuInZrTe2Se", "space_group": "Cmcm", "property": "orbital make-up of the electronic states", "method": {"name": "r²SCAN+rVV10, with Löwdin's projections of the states", "program": "our DFT code", "known_error": "In our tests on 61 crystals, our DFT code and VASP agreed within 0.05 eV on a centre and 1 point on a share nine times in ten, but another choice of orbitals often changes a share by 10 to 60% of itself, and typically moves a centre by 0.1 eV, or by 0.3 for an early metal's d and 0.7 for a metal's p."}, "notes": ["Our DFT code projects the states on free atoms' orbitals, made orthogonal by Löwdin's method, and our own script averages over energy, so counts and shares are approximate.", "A shell's centre is the mean energy of the middle 80% of its filled states, over all its element's atoms, and its marks are the means around their 10% and 90% points. Its count includes its share of the bonds, so a formally empty shell has one too.", "Densities of states are of both spins, and are converged to about 5%, except beside narrow peaks and in dips. Those at the Fermi level are averaged over about 0.1 eV, so beside a steep edge they take in its tail.", "The rest of the states lies in shells that aren't named, such as most elements' outer s, or in no orbital, as between the atoms. Most metals' empty p shells aren't projected on, so their neighbours' counts and shares take in part of that weight.", "These states are calculated without spin–orbit coupling, which would split In 5p, Se 4p and Te 5p.", "The remaining notes are on the crystal's structure and ground state.", "r²SCAN+rVV10 puts Cu's and Ag's filled d levels too high, so such a compound's gap is typically 0.6 to 1.1 eV too narrow, and can close."], "structure": {"cell": {"a": 3.981, "b": 14.814, "c": 10.257}, "sites": [["Cu", "4c", 0, 0.4701, 0.25], ["In", "4c", 0, 0.7334, 0.25], ["Zr", "4a", 0, 0, 0], ["Te", "8f", 0, 0.361, 0.0542], ["Se", "4c", 0, 0.0653, 0.25]], "relaxed_in": "r²SCAN+rVV10", "starting_structure": "a calculated one from the Open Quantum Materials Database"}, "values": {"filled_shells": {"Cu 3d": {"electrons_per_atom": 9.7, "centre_eV": -2.92, "lower_mark_eV": -4.2, "upper_mark_eV": -1.6}, "In 5s": {"electrons_per_atom": 1.8, "centre_eV": -3.87, "lower_mark_eV": -6.5, "upper_mark_eV": -1.0}, "In 5p": {"electrons_per_atom": 1.1, "centre_eV": null, "lower_mark_eV": null, "upper_mark_eV": -1.6}, "Zr 4d": {"electrons_per_atom": 2.9, "centre_eV": -3.14, "lower_mark_eV": null, "upper_mark_eV": -1.1}, "Te 5s": {"electrons_per_atom": 1.8, "centre_eV": -11.55, "lower_mark_eV": -12.1, "upper_mark_eV": -8.3}, "Te 5p": {"electrons_per_atom": 4.4, "centre_eV": -3.06, "lower_mark_eV": -5.4, "upper_mark_eV": -1.1}, "Se 4p": {"electrons_per_atom": 4.7, "centre_eV": -3.97, "lower_mark_eV": -5.9, "upper_mark_eV": -1.3}}, "states_at_the_fermi_level_per_eV_per_atom": 0.009, "mean_states_per_eV_per_atom_in_ranges_from_the_fermi_level": {"−1.5 to 0 eV": 0.44, "−0.3 to 0 eV": 0.05, "0 to 0.3 eV": 0.063, "0 to 1.5 eV": 0.47}, "shares_at_the_fermi_level_percent": {"Zr 4d": 52, "Te 5p": 19, "In 5s": 9, "Se 4p": 7, "Cu 3d": 5, "In 5p": 2, "Te 5s": 1, "the rest": 5}, "states_at_the_fermi_level_per_eV_per_atom_of_its_element": {"Cu 3d": 0.003, "In 5s": 0.005, "In 5p": 0.001, "Zr 4d": 0.028, "Te 5s": 0.0, "Te 5p": 0.005, "Se 4p": 0.004}}, "ground_state": {"method": "r²SCAN+rVV10", "program": "our DFT code", "energy_above_hull_meV_per_atom": 61, "magnetic_order": "none"}, "notes_on_the_results": {"notes": ["Part of In 5p lies far down, among the s bands, which pull its lower mark down to −12.4 eV, and can pull its centre too, which comes out at −5.48 eV, so neither is given as a value.", "Part of Zr 4d lies far down, among the s bands, which pull its lower mark down to −8.1 eV, so that isn't given as a value.", "Energies are from the Fermi level, and states are counted down to −12 eV, or −17 for In 5s, In 5p, Zr 4d, Te 5s, Te 5p and Se 4p. A shell may have gaps between its marks, so its centre is a mean and needn't be a level. Weight in a distant band can pull a mark far out, and the centre too.", "Within 1.5 eV of the Fermi level the density of states, per eV and atom and averaged over about 0.1 eV, is highest (0.81) at the lower end of that range. Within 1.5 eV of the Fermi level it is lowest (0.007) at −0.05 eV."]}, "run_times": {"this_property": ["Our DFT code, r²SCAN+rVV10 single point with density of states (12 atoms, 324 k-points, 2,023-point k-mesh for the density of states): 69 s on 16 vCPUs (AMD EPYC)."]}}